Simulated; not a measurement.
{"formula": "Ba3SrGe2", "space_group": "Ibam", "property": "band gap", "method": {"name": "HSE06, without phonons or spin–orbit coupling, but for the values that name the coupling", "program": "dft"}, "notes": ["The change that spin–orbit coupling makes to the gap is from HSE06 made self-consistent with it."], "structure": {"cell": {"a": 7.678, "b": 16.413, "c": 7.502}, "sites": [["Ba", "4a", 0, 0, 0.25], ["Ba", "8j", 0.2177, 0.311, 0], ["Sr", "4b", 0.5, 0, 0.25], ["Ge", "8j", 0.2341, 0.6165, 0]], "relaxed_in": "r²SCAN", "starting_structure": "a calculated one from the Alexandria database"}, "values": {"band_gap_eV": 0.26, "gap_type": "direct", "valence_top_at": "Γ", "conduction_bottom_at": "Γ", "least_direct_gap_eV": 0.26, "band_gap_with_spin_orbit_eV": 0.23, "least_direct_gap_with_spin_orbit_eV": 0.23}, "ground_state": {"method": "r²SCAN", "program": "dft", "energy_above_hull_meV_per_atom": 54, "band_gap_eV": 0.11, "magnetic_order": "none"}, "notes_on_the_results": {"on_the_method": {"known_error": "In our tests on 27 semiconductors to which it gave under 1 eV, HSE06 missed the measured gap by 0.2 eV on average."}}, "run_times": {"this_property": ["HSE06 single point with band energies, 7 runs (12 atoms): from 22 s (9 k-points, bands at 3 k-points) to 45 s (32 k-points, bands at 4 k-points) on 16 vCPUs (AMD EPYC), summing to 3.6 min.", "r²SCAN+SOC single point with band energies (12 atoms, 32 k-points, with a search for the band edges over many further k-points): 31 s on 16 vCPUs (AMD EPYC).", "HSE06+SOC single point (12 atoms, 9 k-points): 59 s on 16 vCPUs (AMD EPYC).", "HSE06+SOC single point with band energies, 2 runs (12 atoms, 9 k-points, bands at 4 k-points): 98 s to 1.7 min each on 32 vCPUs (AMD EPYC).", "Together these used 3.2 vCPU-hours."]}}